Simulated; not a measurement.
{"formula": "LiCuPu2O8", "space_group": "Cmmm", "property": "electric field gradients and quadrupole couplings", "method": {"name": "r²SCAN+U (U = 1 eV on Pu)", "program": "dft", "known_error": "In our tests on 74 crystals, none a known magnet or with a U, 83 quadrupole couplings lay typically 10% from the measured ones, but small ones can be far off, and in four salts with nearly degenerate d orbitals Fe's Mössbauer splittings were mostly 1.6 to 3 times too large."}, "notes": ["The gradients are for atoms at rest. Vzz is the tensor's principal value of largest size. A coupling is the size of eQVzz/h, for the isotope's tabulated quadrupole moment Q (Stone, IAEA, INDC(NDS)-0833, 2021). A site's number counts its element's sites in the structure's order.", "Spin–orbit coupling is left out, which can move the gradients at and beside Pu. In our tests it moved some heavy elements' by next to nothing, and Bi's in Bi₂Se₃ by over half.", "The gradients are those of the magnetic state, whose order, uneven filling of the orbitals or slight distortion can give a site a gradient or an asymmetry that the structure's symmetry forbids. Where it makes a site's atoms differ, the largest is given. An NQR line leaves out the hyperfine field of that order, which would split it.", "The remaining notes are on the crystal's structure and ground state.", "r²SCAN+U can choose the wrong magnetic order, or give one to a crystal that really has none."], "caution": "Some of these results are doubtful; see the notes after them.", "values": {"sites": {"Li": {"Vzz_1e21_V_per_m2": -0.23, "asymmetry": 0.01, "isotope": "7Li", "quadrupole_coupling_size_MHz": 0.22, "highest_NQR_line_MHz": 0.11}, "Cu": {"Vzz_1e21_V_per_m2": 13.5, "asymmetry": 0.33, "Vzz_axis": "along a (towards a neighbouring O)", "isotope": "63Cu", "quadrupole_coupling_size_MHz": 71.9, "highest_NQR_line_MHz": 36.6}, "Pu": {"Vzz_1e21_V_per_m2": null}, "O1": {"Vzz_1e21_V_per_m2": -5.63, "asymmetry": 0.92, "isotope": "17O", "quadrupole_coupling_size_MHz": 3.48, "highest_NQR_line_MHz": 0.934}, "O2": {"Vzz_1e21_V_per_m2": -7.88, "asymmetry": 0.43, "isotope": "17O", "quadrupole_coupling_size_MHz": 4.88, "highest_NQR_line_MHz": 1.42}, "O3": {"Vzz_1e21_V_per_m2": 5.95, "asymmetry": 0.12, "isotope": "17O", "quadrupole_coupling_size_MHz": 3.69, "highest_NQR_line_MHz": 1.1}}}, "structure": {"cell": {"a": 6.39, "b": 6.47, "c": 6.927}, "sites": [["Li", "2a", 0, 0, 0], ["Cu", "2d", 0, 0, 0.5], ["Pu", "4l", 0, 0.5, 0.247], ["O", "4g", 0.3038, 0, 0], ["O", "4h", 0.2929, 0, 0.5], ["O", "8n", 0, 0.2156, 0.2514]], "relaxed_in": "r²SCAN+U (U = 1 eV on Pu)", "starting_structure": "a calculated one from the Alexandria database"}, "ground_state": {"method": "r²SCAN+U", "program": "dft", "energy_above_hull_meV_per_atom": 155, "magnetic_order": "antiferromagnetic"}, "notes_on_the_results": {"notes": ["In 10²¹ V/m², Vzz comes out as −95.9 (asymmetry 0.83) at Pu. That isn't given as a value, since the f shell may be partly filled, and this calculation can't be relied on for which of its orbitals are filled.", "By Löwdin's projections, Cu's d orbitals hold 9.25 electrons, and dxy + dx²−y² − (dxz + dyz)/2 − dz² is +0.62, with z along the axis of Vzz. These counts move charge from anions to cations, so they compare only between sites with like neighbours, and to about 0.03 electron. A positive imbalance makes Vzz more positive, but uneven p orbitals, which aren't counted, often outweigh it.", "At Li, O1, O2 and O3, a coarser mesh of k-points may change the gradient by up to a quarter, or by 0.04 × 10²¹ V/m² where it is small.", "Where the asymmetry is near 1, Vzz's sign and axis say little.", "The remaining notes are on the crystal's structure and ground state.", "The ground state's moments on plutonium are the spins alone, without the orbital moments that spin–orbit coupling brings. The real moments on plutonium, and their order, may be quite different, or they may vanish.", "The electrons with a U may settle in several states, and this is the lowest that a search found in this cell.", "The crystal comes out as a metal with its U, which suits insulators: a U favours moments, and an order of charges or orbitals that would open a gap can be missed."]}, "run_times": {"this_property": ["r²SCAN+U single point with electric field gradients, 2 runs (24 atoms, spin-polarised): 49 s (672 k-points) and 51 s (336 k-points) on 16 vCPUs.", "r²SCAN+U single point (24 atoms, 336 k-points, spin-polarised): 86 s on 16 vCPUs (Intel Xeon).", "Together these used 50 vCPU-minutes."]}}